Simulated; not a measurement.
{"formula": "ScB4", "space_group": "P4/mbm", "property": "plasma frequency and Fermi velocity", "method": {"name": "r²SCAN", "program": "The DFT code and BoltzTraP2 26.3.1", "known_error": "In our tests on 28 metals, its plasma frequencies missed the measured ones by 13% in the median and were mostly too high, most of all in the magnets Fe and FeSn, at 1.7 and 2.6 times the measured."}, "notes": ["BoltzTraP2 interpolated the bands from 729 irreducible k-points. The sums over the Fermi surface are at 300 K, without spin–orbit coupling. The plasma frequency is Drude's, unscreened. All electrons are taken to have one mean free path λ, which isn't calculated. Correlations that make electrons heavier are left out."], "values": {"plasma_frequency_eV": 3.27, "rms_fermi_velocity_1e5_m_per_s": 5.78, "resistivity_times_mean_free_path_1e-16_ohm_m2": 28.0, "lowest_plasma_frequency_eV": 2.77, "highest_plasma_frequency_eV": 4.08, "resistivity_times_mean_free_path_along_best_axis_1e-16_ohm_m2": 18.3, "resistivity_times_mean_free_path_along_worst_axis_1e-16_ohm_m2": 38.0}, "structure": {"cell": {"a": 6.933, "c": 3.905}, "sites": [["Sc", "4g", 0.1791, 0.6791, 0], ["B", "4e", 0, 0, 0.2021], ["B", "4h", 0.4142, 0.9142, 0.5], ["B", "8j", 0.0378, 0.1783, 0.5]], "relaxed_in": "r²SCAN", "starting_structure": "a calculated one from the Alexandria database"}, "ground_state": {"method": "r²SCAN", "program": "dft", "energy_above_hull_meV_per_atom": 24, "magnetic_order": "none"}, "notes_on_the_results": {"notes": ["The plasma frequency is 2.77 eV in the ab plane and 4.08 along c, with a root mean square of 3.27.", "The resistivity times λ is 38.0 × 10⁻¹⁶ Ω m² in the ab plane and 18.3 along c, with a harmonic mean of 28.0."]}, "run_times": {"this_property": ["r²SCAN single point with band energies, 7 runs (20 atoms, 224 k-points): from 8 s (bands at 120 k-points) to 17 s (bands at 729 k-points) on 16 vCPUs (AMD EPYC), summing to 78 s.", "BoltzTraP2, band interpolation and Boltzmann transport, 4 runs (20 atoms, 4 bands): from 4 s (54 irreducible k-points) to 6 s (729 irreducible k-points) on 4 vCPUs (Intel Xeon), summing to 18 s.", "Together these used 22 vCPU-minutes."]}}